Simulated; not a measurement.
{"series": "On surfaces of AlF₃, a metal atom takes 1 HCOO in exchange for the surface's halide", "what_changes": "the face or the site", "about": "These values are gathered from the members' own records, and the series may have further members that aren't given here. A pair of members is compared in the methods that have both. The methods disagree on it if two put it in opposite orders, each by more than any stated margin, and it's otherwise too close to tell if one is within that margin. Signs are counted likewise. A percentage is null where the mean size is within the margin. Agreement between methods doesn't show that they're right.", "quantities": [{"quantity": "the energy to take up the last ligand from its acid, in eV", "methods_and_checks": ["A model of a step in thermal atomic layer etching. Materials and reagents are varied systematically, so this pair needn't be a known or workable etch. Each value is the energy of its equation's right side less the left, so a large positive one is a very unfavourable step. What isn't in square brackets is a gas. Each gas is the one written molecule, though some would condense or form dimers, as those of Al and Ga do strongly. Plane-wave PAW DFT, with no zero-point terms. Learned potentials proposed the structures, r²SCAN+rVV10 converged them, and any other method is a single point on those. RPBE has no dispersion term, so can put a state that dispersion binds, as it does a large adsorbed molecule, far too high. This sort missed our check against the temperatures at which chlorosilanes and TiCl₄ begin to etch fluoride powders, which tests only an order. Over 17 cases, the energy of an atom's whole removal from one flat face in r²SCAN+rVV10 put 28 of 38 like pairs (74%) in the measured order, where the mark was 75% and chance gives 50%. Those cases rest on seven slabs, and no other ligand or sort of surface was tested. With two or more ligands on the atom, one search alone can miss a far lower form. "], "members": [{"member": "amorphous AlF₃", "note": "[surface] + HCOOH → [Al with 1 HCOO] + HF. Its own record lists a doubt.", "r²SCAN+rVV10": -0.4, "HSE06-D3(BJ)": -0.47, "rev-vdW-DF2": -0.37, "RPBE": -0.13, "ωB97M-V": -0.43}, {"member": "α-AlF₃(01-12) at its fivefold site", "note": "[surface] + HCOOH → [Al with 1 HCOO] + HF.", "r²SCAN+rVV10": -1.12, "HSE06-D3(BJ)": -1.06, "rev-vdW-DF2": -0.97, "RPBE": -0.48, "ωB97M-V": -1.13}, {"member": "α-AlF₃(01-12) at its sixfold site", "note": "[surface] + HCOOH → [Al with 1 HCOO] + HF.", "r²SCAN+rVV10": -1.12, "HSE06-D3(BJ)": -1.06, "rev-vdW-DF2": -0.97, "RPBE": -0.48, "ωB97M-V": -1.13}, {"member": "α-AlF₃(01-12) with one added AlF₃ unit", "note": "[surface] + HCOOH → [Al with 1 HCOO] + HF. With 1 HCOO, the Al atom has moved 4.6 Å from its site. By a learned potential, the surface with 1 HCOO on its Al atom and 1 F fewer is metastable by about 0.5 eV.", "r²SCAN+rVV10": -0.57, "HSE06-D3(BJ)": -0.58, "rev-vdW-DF2": -0.57, "RPBE": -0.27, "ωB97M-V": -0.63}, {"member": "α-AlF₃(11-20)", "note": "[surface] + HCOOH → [Al with 1 HCOO] + HF.", "r²SCAN+rVV10": -0.91, "HSE06-D3(BJ)": -0.85, "rev-vdW-DF2": -0.77, "RPBE": -0.34, "ωB97M-V": -0.93}], "agreement": {"margin": 0.03, "all methods but RPBE": {"on_each_member's_sign": {"agree": 5, "disagree": 0}, "on_each_pair's_order": {"agree": 9, "disagree": 0, "too_close_to_tell": 1}}, "all methods": {"on_each_member's_sign": {"agree": 5, "disagree": 0}, "on_each_pair's_order": {"agree": 9, "disagree": 0, "too_close_to_tell": 1}}, "HSE06-D3(BJ) against r²SCAN+rVV10": {"on_each_member's_sign": {"agree": 5, "disagree": 0}, "on_each_pair's_order": {"agree": 9, "disagree": 0, "too_close_to_tell": 1}, "mean_difference": 0.02, "mean_absolute_difference_as_percent_of_the_mean_size": 6.3, "mean_absolute_difference_in_changes_between_members_as_percent_of_their_mean_size": 16.6}, "rev-vdW-DF2 against r²SCAN+rVV10": {"on_each_member's_sign": {"agree": 5, "disagree": 0}, "on_each_pair's_order": {"agree": 9, "disagree": 0, "too_close_to_tell": 1}, "mean_difference": 0.094, "mean_absolute_difference_as_percent_of_the_mean_size": 11.4, "mean_absolute_difference_in_changes_between_members_as_percent_of_their_mean_size": 21.1}, "ωB97M-V against r²SCAN+rVV10": {"on_each_member's_sign": {"agree": 5, "disagree": 0}, "on_each_pair's_order": {"agree": 9, "disagree": 0, "too_close_to_tell": 1}, "mean_difference": -0.026, "mean_absolute_difference_as_percent_of_the_mean_size": 3.2, "mean_absolute_difference_in_changes_between_members_as_percent_of_their_mean_size": 6.0}, "RPBE against r²SCAN+rVV10": {"on_each_member's_sign": {"agree": 5, "disagree": 0}, "on_each_pair's_order": {"agree": 9, "disagree": 0, "too_close_to_tell": 1}, "mean_difference": 0.484, "mean_absolute_difference_as_percent_of_the_mean_size": 58.7, "mean_absolute_difference_in_changes_between_members_as_percent_of_their_mean_size": 54.3}}}, {"quantity": "the energy for the atom to leave with its ligands, in eV", "methods_and_checks": ["A model of a step in thermal atomic layer etching. Materials and reagents are varied systematically, so this pair needn't be a known or workable etch. Each value is the energy of its equation's right side less the left, so a large positive one is a very unfavourable step. What isn't in square brackets is a gas. Each gas is the one written molecule, though some would condense or form dimers, as those of Al and Ga do strongly. Plane-wave PAW DFT, with no zero-point terms. Learned potentials proposed the structures, r²SCAN+rVV10 converged them, and any other method is a single point on those. RPBE has no dispersion term, so can put a state that dispersion binds, as it does a large adsorbed molecule, far too high. This sort missed our check against the temperatures at which chlorosilanes and TiCl₄ begin to etch fluoride powders, which tests only an order. Over 17 cases, the energy of an atom's whole removal from one flat face in r²SCAN+rVV10 put 28 of 38 like pairs (74%) in the measured order, where the mark was 75% and chance gives 50%. Those cases rest on seven slabs, and no other ligand or sort of surface was tested. With two or more ligands on the atom, one search alone can miss a far lower form. "], "members": [{"member": "amorphous AlF₃", "note": "[Al with 1 HCOO] → [vacancy] + AlF₂(HCOO). Its own record lists a doubt.", "r²SCAN+rVV10": 4.43, "HSE06-D3(BJ)": 4.05, "rev-vdW-DF2": 3.8, "RPBE": 2.39, "ωB97M-V": 4.29}, {"member": "α-AlF₃(01-12) at its fivefold site", "note": "[Al with 1 HCOO] → [vacancy] + AlF₂(HCOO). In r²SCAN+rVV10 the vacancy can heal by 0.7 eV.", "r²SCAN+rVV10": 6.46, "HSE06-D3(BJ)": 5.94, "rev-vdW-DF2": 5.47, "RPBE": 3.55, "ωB97M-V": 6.26}, {"member": "α-AlF₃(01-12) at its sixfold site", "note": "[Al with 1 HCOO] → [vacancy] + AlF₂(HCOO). In r²SCAN+rVV10 the vacancy can heal by 0.8 eV.", "r²SCAN+rVV10": 6.53, "HSE06-D3(BJ)": 6.01, "rev-vdW-DF2": 5.53, "RPBE": 3.63, "ωB97M-V": 6.32}, {"member": "α-AlF₃(01-12) with one added AlF₃ unit", "note": "[Al with 1 HCOO] → [vacancy] + AlF₂(HCOO). With 1 HCOO, the Al atom has moved 4.6 Å from its site. By a learned potential, the surface with 1 HCOO on its Al atom and 1 F fewer is metastable by about 0.5 eV.", "r²SCAN+rVV10": 3.72, "HSE06-D3(BJ)": 3.42, "rev-vdW-DF2": 3.16, "RPBE": 1.91, "ωB97M-V": 3.61}, {"member": "α-AlF₃(11-20)", "note": "[Al with 1 HCOO] → [vacancy] + AlF₂(HCOO). In r²SCAN+rVV10 the vacancy can heal by 0.9 eV.", "r²SCAN+rVV10": 4.83, "HSE06-D3(BJ)": 4.41, "rev-vdW-DF2": 4.03, "RPBE": 2.4, "ωB97M-V": 4.65}], "agreement": {"margin": 0.03, "all methods but RPBE": {"on_each_member's_sign": {"agree": 5, "disagree": 0}, "on_each_pair's_order": {"agree": 10, "disagree": 0}}, "all methods": {"on_each_member's_sign": {"agree": 5, "disagree": 0}, "on_each_pair's_order": {"agree": 9, "disagree": 0, "too_close_to_tell": 1}}, "HSE06-D3(BJ) against r²SCAN+rVV10": {"on_each_member's_sign": {"agree": 5, "disagree": 0}, "on_each_pair's_order": {"agree": 10, "disagree": 0}, "mean_difference": -0.428, "mean_absolute_difference_as_percent_of_the_mean_size": 8.2, "mean_absolute_difference_in_changes_between_members_as_percent_of_their_mean_size": 7.6}, "rev-vdW-DF2 against r²SCAN+rVV10": {"on_each_member's_sign": {"agree": 5, "disagree": 0}, "on_each_pair's_order": {"agree": 10, "disagree": 0}, "mean_difference": -0.796, "mean_absolute_difference_as_percent_of_the_mean_size": 15.3, "mean_absolute_difference_in_changes_between_members_as_percent_of_their_mean_size": 16.2}, "ωB97M-V against r²SCAN+rVV10": {"on_each_member's_sign": {"agree": 5, "disagree": 0}, "on_each_pair's_order": {"agree": 10, "disagree": 0}, "mean_difference": -0.168, "mean_absolute_difference_as_percent_of_the_mean_size": 3.2, "mean_absolute_difference_in_changes_between_members_as_percent_of_their_mean_size": 3.4}, "RPBE against r²SCAN+rVV10": {"on_each_member's_sign": {"agree": 5, "disagree": 0}, "on_each_pair's_order": {"agree": 9, "disagree": 0, "too_close_to_tell": 1}, "mean_difference": -2.42, "mean_absolute_difference_as_percent_of_the_mean_size": 46.6, "mean_absolute_difference_in_changes_between_members_as_percent_of_their_mean_size": 40.0}}}, {"quantity": "the energy of the whole removal from this site, in eV", "methods_and_checks": ["A model of a step in thermal atomic layer etching. Materials and reagents are varied systematically, so this pair needn't be a known or workable etch. Each value is the energy of its equation's right side less the left, so a large positive one is a very unfavourable step. What isn't in square brackets is a gas. Each gas is the one written molecule, though some would condense or form dimers, as those of Al and Ga do strongly. Plane-wave PAW DFT, with no zero-point terms. Learned potentials proposed the structures, r²SCAN+rVV10 converged them, and any other method is a single point on those. RPBE has no dispersion term, so can put a state that dispersion binds, as it does a large adsorbed molecule, far too high. This sort missed our check against the temperatures at which chlorosilanes and TiCl₄ begin to etch fluoride powders, which tests only an order. Over 17 cases, the energy of an atom's whole removal from one flat face in r²SCAN+rVV10 put 28 of 38 like pairs (74%) in the measured order, where the mark was 75% and chance gives 50%. Those cases rest on seven slabs, and no other ligand or sort of surface was tested. With two or more ligands on the atom, one search alone can miss a far lower form. "], "members": [{"member": "amorphous AlF₃", "note": "[surface] + HCOOH → [vacancy] + AlF₂(HCOO) + HF. Its own record lists a doubt.", "r²SCAN+rVV10": 4.04, "HSE06-D3(BJ)": 3.59, "rev-vdW-DF2": 3.43, "RPBE": 2.26, "ωB97M-V": 3.86}, {"member": "α-AlF₃(01-12) at its fivefold site", "note": "[surface] + HCOOH → [vacancy] + AlF₂(HCOO) + HF. In r²SCAN+rVV10 the vacancy can heal by 0.7 eV.", "r²SCAN+rVV10": 5.34, "HSE06-D3(BJ)": 4.89, "rev-vdW-DF2": 4.5, "RPBE": 3.07, "ωB97M-V": 5.13}, {"member": "α-AlF₃(01-12) at its sixfold site", "note": "[surface] + HCOOH → [vacancy] + AlF₂(HCOO) + HF. In r²SCAN+rVV10 the vacancy can heal by 0.8 eV.", "r²SCAN+rVV10": 5.4, "HSE06-D3(BJ)": 4.96, "rev-vdW-DF2": 4.55, "RPBE": 3.15, "ωB97M-V": 5.19}, {"member": "α-AlF₃(01-12) with one added AlF₃ unit", "note": "[surface] + HCOOH → [vacancy] + AlF₂(HCOO) + HF.", "r²SCAN+rVV10": 3.16, "HSE06-D3(BJ)": 2.85, "rev-vdW-DF2": 2.59, "RPBE": 1.64, "ωB97M-V": 2.98}, {"member": "α-AlF₃(11-20)", "note": "[surface] + HCOOH → [vacancy] + AlF₂(HCOO) + HF. In r²SCAN+rVV10 the vacancy can heal by 0.9 eV.", "r²SCAN+rVV10": 3.92, "HSE06-D3(BJ)": 3.56, "rev-vdW-DF2": 3.26, "RPBE": 2.06, "ωB97M-V": 3.72}], "agreement": {"margin": 0.03, "all methods but RPBE": {"on_each_member's_sign": {"agree": 5, "disagree": 0}, "on_each_pair's_order": {"agree": 9, "disagree": 0, "too_close_to_tell": 1}}, "all methods": {"on_each_member's_sign": {"agree": 5, "disagree": 0}, "on_each_pair's_order": {"agree": 9, "disagree": 0, "too_close_to_tell": 1}}, "HSE06-D3(BJ) against r²SCAN+rVV10": {"on_each_member's_sign": {"agree": 5, "disagree": 0}, "on_each_pair's_order": {"agree": 9, "disagree": 0, "too_close_to_tell": 1}, "mean_difference": -0.402, "mean_absolute_difference_as_percent_of_the_mean_size": 9.2, "mean_absolute_difference_in_changes_between_members_as_percent_of_their_mean_size": 6.3}, "rev-vdW-DF2 against r²SCAN+rVV10": {"on_each_member's_sign": {"agree": 5, "disagree": 0}, "on_each_pair's_order": {"agree": 10, "disagree": 0}, "mean_difference": -0.706, "mean_absolute_difference_as_percent_of_the_mean_size": 16.1, "mean_absolute_difference_in_changes_between_members_as_percent_of_their_mean_size": 13.4}, "ωB97M-V against r²SCAN+rVV10": {"on_each_member's_sign": {"agree": 5, "disagree": 0}, "on_each_pair's_order": {"agree": 10, "disagree": 0}, "mean_difference": -0.196, "mean_absolute_difference_as_percent_of_the_mean_size": 4.5, "mean_absolute_difference_in_changes_between_members_as_percent_of_their_mean_size": 1.5}, "RPBE against r²SCAN+rVV10": {"on_each_member's_sign": {"agree": 5, "disagree": 0}, "on_each_pair's_order": {"agree": 10, "disagree": 0}, "mean_difference": -1.94, "mean_absolute_difference_as_percent_of_the_mean_size": 44.3, "mean_absolute_difference_in_changes_between_members_as_percent_of_their_mean_size": 33.4}}}]}